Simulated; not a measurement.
{"formula": "IrP3O9", "space_group": "P-1", "property": "refractive index and optical absorption", "method": {"name": "r²SCAN by independent particles, moved to HSE06's gap, without excitons, local fields, phonons or spin–orbit coupling", "program": "dft", "known_error": "In our tests on 54 crystals with direct gaps over 1.2 eV, it missed the refractive index measured below the gap by 3% on average, while Abbe numbers were about a quarter too high, and absorption near the edge was often only half the measured."}, "notes": ["If p, d or f levels of Ir form a band edge, spin–orbit coupling mixes them, which can brighten a weak or forbidden transition, though not one that parity forbids, and can shrink the spread between polarisations.", "If this gap lies between the filled and the empty d levels of Ir, excitations within that shell can absorb light far below it.", "The onsets share the error of HSE06's gap. We have no test on such crystals, and in our tests on nine compounds of Pd, Pt or Ir without moments, none an oxide, fluoride or chloride, HSE06 missed the measured gap by 0.3 eV on average, either way.", "Coordinates of k are in the reciprocal axes of the conventional cell.", "The remaining notes are on the crystal's structure and ground state.", "In our tests on compounds of Rh, Ir, Pd, Pt or Au with oxygen or a halogen, the gap in r²SCAN was typically 30 to 50% narrower than HSE06's, which may itself be too wide.", "With spin–orbit coupling a gap in r²SCAN is usually too narrow, so it needn't be nearer the real one than the gap without."], "caution": "Some of these results are doubtful; see the notes after them.", "values": {"refractive_index_at_long_wavelengths": 1.65, "electronic_permittivity": 2.72, "refractive_index_at_589_nm": 1.67, "refractive_index_at_589_nm_by_polarisation": {"along b": 1.63, "at 19° from c": 1.68, "at 15° from a": 1.7}, "birefringence_at_long_wavelengths": 0.065, "birefringence_at_589_nm": 0.073, "abbe_number": 50, "onset_of_direct_absorption_at_1_per_μm_eV": 4.35, "onset_above_band_gap_eV": 0.11, "onset_of_direct_absorption_at_10_per_μm_eV": 4.9, "direct_absorption_at_589_nm_per_μm": 0, "efficiency_of_an_ideal_solar_cell_0.5_μm_thick_by_direct_absorption_percent": 0.0}, "structure": {"cell": {"a": 5.012, "b": 7.053, "c": 10.382, "alpha": 98.48, "beta": 92.13, "gamma": 92.15}, "sites": [["Ir", "1a", 0, 0, 0], ["Ir", "1g", 0, 0.5, 0.5], ["P", "2i", 0.2363, 0.3076, 0.2303], ["P", "2i", 0.4767, 0.0478, 0.8202], ["P", "2i", 0.4997, 0.3349, 0.6411], ["O", "2i", 0.0858, 0.2925, 0.3505], ["O", "2i", 0.0904, 0.2688, 0.1003], ["O", "2i", 0.1873, 0.0789, 0.8429], ["O", "2i", 0.2042, 0.3538, 0.6254], ["O", "2i", 0.3297, 0.8779, 0.0689], ["O", "2i", 0.3385, 0.6613, 0.4769], ["O", "2i", 0.3807, 0.5133, 0.2387], ["O", "2i", 0.452, 0.8608, 0.3062], ["O", "2i", 0.485, 0.1721, 0.2305]], "relaxed_in": "r²SCAN", "starting_structure": "a calculated one from the Materials Project"}, "ground_state": {"method": "r²SCAN", "program": "dft", "energy_above_hull_meV_per_atom": 0, "magnetic_order": "none"}, "notes_on_the_results": {"notes": ["Every transition is moved up by 1.48 eV, which makes the least direct gap 4.27 eV, as in HSE06. The band gap in HSE06 is 4.24 eV, and without phonons nothing is absorbed between the two.", "The transition across r²SCAN's least direct gap, at the zone-boundary point k = (0, 0.5, −0.5), is forbidden or nearly so: its Kane energy 2|p|²/m is under 0.01 eV. No transition at that point up to 3.0 eV higher has a mean Kane energy of 1 eV.", "Some polarisation reaches 1 per μm at 4.33 eV, and at 4.62 eV all of them do, a spread of 0.29 eV. The first polarisation lies nearly perpendicular to the bc plane and the last at 21° from b, 88° apart.", "Up to 11 eV, the mean ε₂, smoothed, has peaks of 0.60 at 4.8 eV and 2.7 at 8.0 eV.", "Spin–orbit coupling, which is left out, narrows the least direct gap by 0.11 eV, and may move the onsets by as much."]}, "run_times": {"this_property": ["HSE06 single point with band energies (26 atoms, 30 k-points, bands at 6 k-points): 38 s on 16 vCPUs (AMD EPYC).", "r²SCAN single point with independent-particle optics, 2 runs (26 atoms, 48 k-points): 13 s (1 k-point for the optics, 51 empty bands) and 8.1 min (88 empty bands) on 16 vCPUs (AMD EPYC).", "Together these used 2.4 vCPU-hours."]}}